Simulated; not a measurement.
{"formula": "In2Se3", "space_group": "Imm2", "property": "point defect", "of": {"defect": "In on Se's site", "site": ["Se", "2a", 0, 0, 0.2767]}, "method": {"name": "HSE06 supercell at one k-point, with the atoms held where r²SCAN+rVV10 left them after a search in PBEsol, and corrected for its size", "program": "VASP 6.6.1, with our DFT code for the band gap and the permittivities, and pydefect 0.10.1 for the correction"}, "notes": ["Charges from +1 to −3 were calculated, in a supercell of 50 atoms whose images lie 12.3 Å apart. There, at one mean-value k-point, away from Γ, VASP relaxed 15 defect structures with PBEsol, and then, with r²SCAN+rVV10, the best at each charge that the defect held. A relaxation stops, often at its first step in the second functional, once it is predicted to gain under 4 meV more in the first or 8 meV in the second, and that gain is counted. One that runs out of steps may have up to 50 meV left. The size correction (after Kumagai and Oba) uses a static permittivity of 9.5 to 16.2 by axis. Of two sites it is on the one that is lowest at a charge of −3, by 0.15 eV in PBEsol. Its other charges were started only there, and on another site its levels may differ.", "Only the nearest neighbours are listed, so longer bonds may be left out.", "A shallow level's depth isn't the hybrid's own, since the model takes its mass and permittivity from the study in r²SCAN."], "caution": "The crystal's structure or ground state is in some doubt; see the notes after the results.", "values": {"host_band_gap_eV": 1.13, "stable_charges": [1, 0], "transition_levels": [{"charges": "+1/0", "above_valence_band_eV": 1.12, "below_conduction_band_eV": 0.01, "kind": "shallow donor"}]}, "structure": {"cell": {"a": 4.084, "b": 12.31, "c": 5.777}, "sites": [["In", "4d", 0, 0.1584, 0], ["Se", "2a", 0, 0, 0.2767], ["Se", "4d", 0, 0.3473, 0.2102]], "relaxed_in": "r²SCAN+rVV10", "starting_structure": "a guess, made by putting other elements into another crystal's structure, and relaxing or resizing it with learned potentials"}, "ground_state": {"method": "r²SCAN+rVV10", "program": "our DFT code", "energy_above_hull_meV_per_atom": 14, "magnetic_order": "none"}, "notes_on_the_results": {"notes": ["VASP then ran HSE06 on three of the defect's structures and on the perfect cell, with the atoms held. Those are the states that were stable in r²SCAN or might become so, and the hybrid hasn't tested any other charge. The valence-band top is the perfect cell's highest level, moved by r²SCAN's step from its k-point to the true top, and the gap of 1.1 eV is HSE06's by our DFT code.", "As the Fermi level rises through the gap, the defect's charge goes from +1 to 0. (+1/0) is shallow: no deeper state of its electron was found, and a hydrogen-like model with a calculated band mass of 0.15 free-electron masses binds it by roughly 0.015 eV. No negative state was found to be stable in the gap (though the crossing (+1/−1) lies only 0.02 eV inside the conduction band).", "Counting from the valence-band top, the study from r²SCAN+rVV10's energies, in the same gap, has (+1/−1) at 1.08 eV.", "At a charge of +1, it has 3 Se at 2.73 to 3.19 Å and 2 In at 2.81 Å, where Se had 2 In at 2.52 Å, and lies 1.2 Å off the site.", "The remaining notes are on the crystal's structure and ground state.", "The crystal lies 14 meV per atom above another structure of this formula, one built by analogy with a form of In₂S₃, in space group I4_1/amd.", "Another structure of this formula, a measured one (COD 2106380) in space group P6_1, lies 10 meV per atom below the crystal.", "At its size, the gap in r²SCAN+rVV10 is typically 20 to 40% too narrow, by our tests, and can be under half the real one."], "on_the_method": {"known_error": "This sort of defect wasn't checked systematically, but donors' levels deeper than 0.1 eV were 0.3 eV from measured ones on average, and anion vacancies' 0.5 eV."}}, "run_times": {"this_property": ["Our DFT code, r²SCAN single point, 2 runs (5 atoms): 4 s (64 k-points) and 12 s (243 k-points) on 4 vCPUs.", "Our DFT code, r²SCAN single point with band energies, 2 runs (5 atoms, 144 k-points): 8 s (bands at 8 k-points) and 21 s (bands at 163 k-points) on 4 vCPUs.", "Our DFT code, HSE06 single point with band energies (5 atoms, 135 k-points, bands at 1 k-point): 65 s on 16 vCPUs (Intel Xeon).", "Our DFT code, r²SCAN single point with band energies (5 atoms, 135 k-points, bands at 4 k-points): 9 s on 4 vCPUs (Intel Xeon).", "Our DFT code, r²SCAN DFPT Γ-point phonons, permittivity and Born charges with their ground state (5 atoms, 243 k-points, further k-points of its own for the field's response): 67 s on 16 vCPUs (Intel Xeon).", "pydefect, finite-size charge corrections, 16 runs: 2 to 3 s each on 4 vCPUs, summing to 39 s.", "Its runs, timed or not, include those on the perfect crystal, and the semilocal search for the defect's structures."]}}